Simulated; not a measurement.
{"formula": "C6H6KLiO7", "space_group": "P-1", "property": "one free layer's structure and bands, and the energy to peel it off the crystal", "method": {"name": "r²SCAN+rVV10, with HSE06 for the gap that is marked so", "program": "dft", "known_error": "In our tests its exfoliation energies lay within the wide scatter of measurements for three crystals and 35% under the one measurement for a fourth, the gaps of 11 monolayers were on average a fifth narrower than tunnelling spectra give on a substrate (which itself narrows them), and the ionisation energies of three dichalcogenides were within 0.15 eV of the usual values on a substrate, so that with the narrow gaps their affinities came out 0.4 to 0.6 eV too large, while wide-gap BN's ionisation energy was 1.5 eV too small. Those tests were all without HSE06."}, "notes": ["Here k is in the reciprocal vectors of the layer's cell.", "The layer's values leave out spin–orbit coupling.", "The shortest contact between the crystal's layers is H–H.", "The layer was relaxed with about 14 Å of vacuum between its images, keeping its symmetry, and wasn't tested for distortions or unstable vibrations. Its cell is converged to about 0.3% by its stress, with any steps made between relaxations in fixed cells.", "The space group and the ground state are the bulk crystal's, as are the sizes of the errors in the later notes, though their warnings about the method hold for the layer too.", "The remaining notes are on the crystal's structure and ground state.", "The gap in r²SCAN+rVV10 is typically 20 to 30% too narrow, by our tests."], "caution": "Some of these results are doubtful; see the notes after them.", "structure": {"free_layer": {"layer_group_in_its_standard_setting": "p-1", "cell": {"a": 6.048, "b": 6.296, "gamma": 97.27}, "columns": ["element", "x", "y", "height_Å"], "atoms": [["K", 0.7134, 0.8054, -0.106], ["K", 0.2866, 0.1946, 0.106], ["Li", 0.8139, 0.3349, -1.325], ["Li", 0.1861, 0.6651, 1.325], ["H", 0.2711, 0.9921, -4.576], ["H", 0.5314, 0.7196, -4.293], ["H", 0.0479, 0.7948, -4.224], ["H", 0.2787, 0.552, -4.212], ["H", 0.8289, 0.2715, -3.911], ["H", 0.5214, 0.0803, -2.827], ["H", 0.4786, 0.9197, 2.827], ["H", 0.1711, 0.7285, 3.911], ["H", 0.7213, 0.448, 4.212], ["H", 0.9521, 0.2052, 4.224], ["H", 0.4686, 0.2804, 4.293], ["H", 0.7289, 0.0079, 4.576], ["C", 0.1669, 0.9189, -3.764], ["C", 0.4087, 0.6393, -3.594], ["C", 0.0271, 0.0812, -3.247], ["C", 0.5184, 0.47, -2.868], ["C", 0.3103, 0.8115, -2.769], ["C", 0.1658, 0.7058, -1.619], ["C", 0.8342, 0.2942, 1.619], ["C", 0.6897, 0.1885, 2.769], ["C", 0.4816, 0.53, 2.868], ["C", 0.9729, 0.9188, 3.247], ["C", 0.5913, 0.3607, 3.594], ["C", 0.833, 0.0811, 3.764], ["O", 0.9552, 0.1935, -4.224], ["O", 0.5881, 0.3284, -3.613], ["O", 0.4795, 0.9612, -2.204], ["O", 0.9755, 0.0998, -2.068], ["O", 0.0096, 0.567, -1.966], ["O", 0.5331, 0.469, -1.619], ["O", 0.2101, 0.7653, -0.438], ["O", 0.7899, 0.2347, 0.438], ["O", 0.4669, 0.531, 1.619], ["O", 0.9904, 0.433, 1.966], ["O", 0.0245, 0.9002, 2.068], ["O", 0.5205, 0.0388, 2.204], ["O", 0.4119, 0.6716, 3.613], ["O", 0.0448, 0.8065, 4.224]], "relaxed_in": "r²SCAN+rVV10"}, "bulk_crystal": {"cell": {"a": 6.185, "b": 6.2, "c": 10.762, "alpha": 93.02, "beta": 103.65, "gamma": 98.66}, "sites": [["K", "2i", 0.2119, 0.295, 0.512], ["Li", "2i", 0.2675, 0.7979, 0.3712], ["H", "2i", 0.1387, 0.4776, 0.8074], ["H", "2i", 0.1667, 0.6949, 0.1306], ["H", "2i", 0.1806, 0.8361, 0.9277], ["H", "2i", 0.3324, 0.1531, 0.1303], ["H", "2i", 0.3902, 0.0366, 0.9007], ["H", "2i", 0.5135, 0.6645, 0.9487], ["C", "2i", 0.0686, 0.0526, 0.7903], ["C", "2i", 0.242, 0.9171, 0.8516], ["C", "2i", 0.3173, 0.7473, 0.7693], ["C", "2i", 0.3606, 0.4821, 0.1952], ["C", "2i", 0.359, 0.8417, 0.6462], ["C", "2i", 0.4613, 0.3006, 0.1457], ["O", "2i", 0.0174, 0.9672, 0.3282], ["O", "2i", 0.0259, 0.1897, 0.8695], ["O", "2i", 0.155, 0.5523, 0.7321], ["O", "2i", 0.264, 0.7349, 0.5399], ["O", "2i", 0.27, 0.5951, 0.1031], ["O", "2i", 0.355, 0.5166, 0.3079], ["O", "2i", 0.488, 0.0225, 0.6625]], "relaxed_in": "r²SCAN+rVV10", "starting_structure": "one from the Crystallography Open Database, whose cell is measured, but whose atoms' places may be assumed or poorly refined"}}, "values": {"exfoliation_energy_meV_per_Å2": null, "exfoliation_energy_without_relaxing_the_layer_meV_per_Å2": 16.1, "layer_band_gap_eV": null, "layer_spacing_in_the_crystal_Å": 10.41, "shortest_contact_between_layers_Å": 2.3}, "ground_state": {"method": "r²SCAN+rVV10", "program": "dft", "energy_above_hull_meV_per_atom": 120, "magnetic_order": "none"}, "notes_on_the_results": {"notes": ["As the free layer relaxes it breaks or forms bonds (K–O goes from 2.87 to 3.69 Å), so it's no longer the crystal's layer. So the relaxed layer's figures are unreliable, and none is given as a value. Its structure is given as its runs left it.", "The layer changes its shape when it's freed, with atoms moving by up to 0.7 Å.", "In the search for a better stacking of the layers, at least one stacking formed or broke a bond as its atoms relaxed, and is counted as it was before that.", "The layer's gap comes out indirect, with its valence top at a point near k = (0.08, 0.38) and its conduction bottom at k = (0.5, −0.5), but by under 0.1 eV, too little for the method to settle.", "In HSE06, by the DFT code, at the same positions and without spin–orbit coupling, the layer's gap is 6.26 eV, direct or nearly so. The crystal's gap in HSE06 is 6.29 eV."]}, "run_times": {"this_property": ["r²SCAN+rVV10 single point, 11 runs (42 atoms): from 10 s to 16 s (both of those: 48 k-points) on 16 vCPUs (AMD EPYC), summing to 2.3 min.", "r²SCAN+rVV10 relaxation in a fixed cell, 9 runs (42 atoms): from 24 s (16 k-points, cell with vacuum, 9 steps) to 50 s (16 k-points, cell with vacuum, 18 steps) on 16 vCPUs (AMD EPYC), summing to 5.3 min.", "r²SCAN+rVV10 single point with band energies, 2 runs (42 atoms, 16 k-points, cell with vacuum): 21 s (bands at 31 k-points) and 25 s (bands at 56 k-points) on 16 vCPUs (AMD EPYC).", "HSE06 single point with band energies (42 atoms, 9 k-points, bands at 3 k-points, cell with vacuum): 28 s on 32 vCPUs (AMD EPYC).", "HSE06 single point with band energies (42 atoms, 18 k-points, bands at 5 k-points): 35 s on 16 vCPUs (AMD EPYC).", "Together these used 2.6 vCPU-hours."]}}